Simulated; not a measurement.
{"formula": "SrMnSi", "space_group": "P4/nmm", "property": "band gap", "method": {"name": "HSE06, without phonons or spin–orbit coupling", "program": "dft", "known_error": "In our tests on 44 magnetic insulators of 3d metals, HSE06 missed the measured gap, mostly an edge of absorption, by 0.7 eV on average, and was usually too wide."}, "notes": ["Whether the gap is direct is judged in the zone of the magnetic cell, which is twice as large as the crystal's primitive cell and folds its bands.", "HSE06 can hold up moments and open a false gap in a compound that is really a metal, as many with one d electron or a mixed valence are.", "The remaining notes are on the crystal's structure and ground state.", "r²SCAN+rVV10 can give a metal moments that are too large, or that the real one lacks, and can choose the wrong order.", "r²SCAN's large moments on Mn made several metals' volumes over 5% too large in our tests."], "caution": "The crystal's structure or ground state is in some doubt; see the notes after the results.", "structure": {"origin_choice": 2, "cell": {"a": 4.332, "c": 7.394}, "sites": [["Sr", "2c", 0.25, 0.25, 0.3301], ["Mn", "2a", 0.75, 0.25, 0], ["Si", "2c", 0.25, 0.25, 0.8059]], "relaxed_in": "r²SCAN+rVV10", "starting_structure": "a calculated one from the Alexandria database"}, "values": {"band_gap_eV": 0.16, "gap_type": "indirect, but nearly direct", "least_direct_gap_eV": 0.18}, "ground_state": {"method": "r²SCAN+rVV10", "program": "dft", "energy_above_hull_meV_per_atom": 0, "band_gap_eV": 0.0, "magnetic_order": "antiferromagnetic"}, "notes_on_the_results": {"notes": ["The remaining notes are on the crystal's structure and ground state.", "The crystal's relaxation moved far from the starting structure.", "The crystal's strongest bonds, judged by their lengths, formed layers before its relaxation, and now form a three-dimensional network."]}, "run_times": {"this_property": ["HSE06 single point with band energies, 5 runs (12 atoms, 50 k-points, spin-polarised): from 33 s (bands at 4 k-points) to 84 s (bands at 5 k-points) on 16 vCPUs, summing to 4.3 min.", "HSE06 single point (12 atoms, 50 k-points, spin-polarised): 74 s on 16 vCPUs (Intel Xeon).", "Together these used 88 vCPU-minutes."]}}